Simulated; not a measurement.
{"formula": "Sr3USc2P6", "space_group": "C2/m", "property": "relaxed structure and formation energy", "method": {"name": "r²SCAN", "program": "dft", "known_error": "On compounds of Pa to Cm in our tests, with or without rVV10, it missed over 50 measured formation enthalpies by 0.07 to 0.08 eV per atom and 147 volumes by 2.2% on average. Its competing phases and elements may have used any of our builds. Put on one zero, their energies agreed within 0.13 meV per atom in nine of ten, but about one magnetic run in fifty ended in another state."}, "notes": ["A learned potential took the relaxation's first steps, and DFT finished it. No distortion of lower symmetry was looked for, except any that an order of spins or orbitals brings, so the crystal may be unstable against one.", "The values with spin–orbit coupling rest on a further run, with no atom moved. All the others leave it out. With Pa to Cm we haven't tested the coupling's effect on the formation energy against measurement, and it can differ much between functionals and between programs.", "The hull is built from a list of measured and predicted phases of these elements, in the same method. Most of those were relaxed by a learned potential and then loosely by DFT, which in a few left the potential's cell as it was.", "In our tests the cohesive energies of 22 transition metals missed by 0.4 eV per atom on average, and a compound carries its elements' errors in proportion.", "In our tests the cohesive energies of Th to Cm missed by up to 1 eV per atom.", "A label such as Sr1 counts that element's sites, in the structure's order.", "Our list of phases has no other structure of this formula, so none was compared.", "Uranium has no stable isotope, so this crystal is radioactive.", "With spin–orbit coupling a gap in r²SCAN is usually too narrow, so it needn't be nearer the real one than the gap without."], "values": {"formation_energy_eV_per_atom": -1.385, "energy_above_hull_meV_per_atom": 55, "cohesive_energy_eV_per_atom": 4.65, "band_gap_eV": 0.86, "gap_is_direct": false, "least_direct_gap_eV": 0.91, "density_g_per_cm3": 4.49, "volume_Å3_per_atom": 23.92, "magnetic_order": "none", "formation_energy_with_spin_orbit_eV_per_atom": -1.401, "band_gap_with_spin_orbit_eV": 0.68, "least_direct_gap_with_spin_orbit_eV": 0.71, "dimensions_of_bonding": 3, "is_polar": false, "nearest_neighbours_Å": {"U–P": 2.68, "Sc–P": 2.74, "Sr–P": 3.05}, "neighbours": {"Sr1": "6 P (4 at 3.05 and 2 at 3.10 Å) [SrP₆ octahedron, angles 80 to 100°]", "Sr2": "6 P (2 at 3.05, 2 at 3.07 and 2 at 3.08 Å) [SrP₆ octahedron, angles 80 to 99°]", "U": "6 P at 2.68 Å [UP₆ octahedron, angles 86 to 94°]", "Sc": "6 P at 2.74 Å [ScP₆ octahedron, angles 83 to 95°]", "P1": "1 U at 2.68 Å, 2 Sc at 2.74 Å and 3 Sr (2 at 3.07 and 1 at 3.10 Å)", "P2": "1 U at 2.68 Å, 2 Sc at 2.74 Å and 3 Sr (2 at 3.05 and 1 at 3.08 Å)"}, "shortest_distances_of_other_pairs_Å": {"Sr–Sr": 3.98, "Sc–Sc": 4.0}, "lowest_mixture_of_other_formulas": [{"formula": "Sr2UP3", "space_group": "C2/m", "share_of_atoms": 0.5, "formation_energy_eV_per_atom": -1.335, "structure_is_from": "Alexandria"}, {"formula": "ScP", "space_group": "Fm-3m", "share_of_atoms": 0.333, "formation_energy_eV_per_atom": -1.693, "structure_is_from": "the Materials Project"}, {"formula": "SrP", "space_group": "P-62m", "share_of_atoms": 0.167, "formation_energy_eV_per_atom": -1.251, "structure_is_from": "the Materials Project"}], "energy_above_that_mixture_meV_per_atom": 55}, "structure": {"cell": {"a": 6.945, "b": 12.027, "c": 7.251, "beta": 108.57}, "sites": [["Sr", "2a", 0, 0, 0], ["Sr", "4g", 0, 0.331, 0], ["U", "2d", 0, 0.5, 0.5], ["Sc", "4h", 0, 0.1662, 0.5], ["P", "4i", 0.2427, 0, 0.7077], ["P", "8j", 0.2327, 0.3364, 0.7078]], "relaxed_in": "r²SCAN", "before_relaxation": {"source": "a calculated one from the Alexandria database", "space_group": "C2/m", "cell": {"a": 6.949, "b": 12.034, "c": 7.25, "beta": 108.59}, "sites": [["Sr", "2a", 0, 0, 0], ["Sr", "4g", 0, 0.3311, 0], ["U", "2d", 0, 0.5, 0.5], ["Sc", "4h", 0, 0.1663, 0.5], ["P", "4i", 0.2421, 0, 0.7073], ["P", "8j", 0.2327, 0.3362, 0.7074]]}}, "notes_on_the_results": {"notes": ["Through its 6 P, each Sr shares edges with 6 Sr, 2 U and 4 Sc, and corners with 2 U and 4 Sc. Through its 6 P, U shares edges with 6 Sr and 6 Sc, and corners with 6 Sr. Through its 6 P, Sc shares edges with 6 Sr, 3 U and 3 Sc, and corners with 6 Sr.", "The formation energy is relative to fcc Sr (ferromagnetic in r²SCAN, unlike the real metal; the moments lower that metal by about 8 meV per Sr atom), α-U, hcp Sc (ferromagnetic in r²SCAN, unlike the real metal; the moments lower that metal by about 40 meV per Sc atom) and black P (measured enthalpies usually start from red P or else from white P, which lies higher).", "No moments survive from a start with parallel spins.", "The band gap is indirect, from a point near k = (0.45, 0, −0.36) to a point near k = (0.64, 0.01, −0.33). At their nearest, the two edges' k-points lie 0.19 Å⁻¹ apart. The least direct gap lies at a point near k = (0.46, 0.04, −0.36). Here k is in the reciprocal axes of the conventional cell.", "At its size, the gap in r²SCAN is typically 20 to 40% too narrow, by our tests, and can be under half the real one."]}, "run_times": {"relaxation_and_ground_state": ["The learned potential PET-OMat, first guess at the structure, which DFT may not use (12 atoms): 10 s on 4 vCPUs (AMD EPYC).", "r²SCAN single point, 3 runs (12 atoms): from 12 s (135 k-points) to 27 s (32 k-points, spin-polarised) on 4 vCPUs, summing to 53 s.", "r²SCAN single point (12 atoms, 192 k-points): 5 s on 16 vCPUs (AMD EPYC).", "r²SCAN relaxation (12 atoms, 84 k-points, 6 steps): 18 s on 16 vCPUs (AMD EPYC).", "r²SCAN single point with band energies, 3 runs (12 atoms, 84 k-points): from 10 s (bands at 76 k-points) to 23 s (bands at 61 k-points) on 16 vCPUs, summing to 53 s.", "r²SCAN+SOC single point with band energies, 2 runs (12 atoms, 36 k-points): 9 s (with a search for the band edges over many further k-points) and 11 s (bands at 14 k-points) on 16 vCPUs (AMD EPYC).", "Together these used 30 vCPU-minutes."]}}